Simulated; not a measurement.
{"formula": "PtN2Se2", "space_group": "C2/m", "property": "a calculation that gave no result", "of": {"calculation": "the phonons' Boltzmann equation", "settings": {"functional": "r2SCAN", "temperature": 300, "grain": 100}}, "method": {"name": "the phonons' Boltzmann equation, for the crystal as relaxed in r²SCAN+rVV10", "program": "dft"}, "notes": ["The remaining notes are on the crystal's structure and ground state.", "The gap in r²SCAN+rVV10 is typically 20 to 30% too narrow, by our tests.", "With spin–orbit coupling a gap in r²SCAN+rVV10 is usually too narrow, so it needn't be nearer the real one than the gap without."], "structure": {"cell": {"a": 6.392, "b": 3.684, "c": 9.407, "beta": 97.41}, "sites": [["Pt", "2a", 0, 0, 0], ["N", "4i", 0.0497, 0, 0.4568], ["Se", "4i", 0.36, 0, 0.1417]], "relaxed_in": "r²SCAN+rVV10", "starting_structure": "a calculated one from the Alexandria database"}, "ground_state": {"method": "r²SCAN+rVV10", "program": "dft", "energy_above_hull_meV_per_atom": 23, "magnetic_order": "none"}, "notes_on_the_results": {"notes": ["The conductivity isn't settled, since the fitted force constants miss the harmonic forces by 17.6%, where the limit is 5%. That is a failure of the fit, which can come of displacing a loosely held atom too far, and isn't a finding about the crystal."]}, "run_times": {"this_calculation": ["Drawing of randomly displaced supercells: 1 s on 4 vCPUs (Intel Xeon).", "r²SCAN+rVV10 single point, 88 runs: from 7 s (30 atoms, 10 k-points) to 30 s (30 atoms, 42 k-points) on 16 vCPUs (AMD EPYC), summing to 15 min.", "r²SCAN+rVV10 single point, 134 runs: from 13 s (20 atoms, 18 k-points) to 24 s (30 atoms, 9 k-points) on 4 vCPUs (AMD EPYC), summing to 40 min.", "r²SCAN DFPT permittivity and Born charges with their ground state (5 atoms, 144 k-points, further k-points of its own for the field's response): 17 s on 16 vCPUs (AMD EPYC).", "phono3py, harmonic phonons, after a fit of force constants to given forces (5 atoms, 2,618 q-points): 52 s on 16 vCPUs (AMD EPYC).", "Together these used 7.0 vCPU-hours."]}}